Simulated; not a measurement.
{"material": "amorphous Si₇₅La₁₁Mg₈K₆ oxide", "nominal_atomic_percent": {"K": 2.16, "La": 3.96, "Mg": 2.88, "O": 63.96, "Si": 27.03}, "how_its_cells_were_made": "The learned potential PET-MAD-S 1.6 cooled 6 melts of about 100 atoms (starting temperature 3900 to 4400 K) at 85 to 97 K/ps, with its pressure corrected to DFT's, to 45% of their starting temperature, and then to 300 K in a few ps. VASP, in r²SCAN+rVV10 without spin, then relaxed each glass's atoms and volume at 0 K. Springs kept the hot anions from pairing. So fast a quench leaves more disorder than a real glass has, and the composition may really crystallise or unmix.", "cell": "Number 6 of 6. One cell's values scatter about the glass's.", "atoms_in_the_cell": {"K": 2, "La": 4, "Mg": 3, "O": 64, "Si": 27}, "structure": {"method": "A learned potential's quench, last relaxed in r²SCAN+rVV10 by our DFT code.", "cubic_cell_side_angstrom": 11.247, "positions_angstrom": {"K": [[4.31, 10.1, 0.15], [8.85, 8.51, 11.21]], "La": [[10.61, 4.88, 10.96], [4.68, 5.5, 6.82], [10.25, 1.59, 5.76], [1.32, 7.7, 8.82]], "Mg": [[10.31, 10.32, 8.62], [1.06, 4.02, 3.44], [9.77, 1.51, 9.93]], "O": [[7.12, 3.41, 0.67], [7.67, 8.17, 4.39], [9.09, 5.88, 1.08], [2.27, 0.42, 10.88], [4.17, 2.02, 10.29], [10.98, 10.88, 3.82], [1.59, 9.45, 0.41], [9.48, 3.44, 9.17], [6.7, 10.46, 7.22], [5.81, 7.78, 10.96], [3.11, 7.24, 6.82], [5.24, 8.97, 8.77], [0.86, 4.85, 5.06], [10.87, 11.02, 10.55], [6.39, 5.9, 1.48], [1.38, 5.34, 9.7], [5.47, 2.92, 6.46], [3.65, 4.07, 8.77], [11.08, 4.75, 2.16], [1.42, 0.51, 6.13], [1.04, 10.04, 8.19], [3.79, 3.27, 4.49], [5.25, 5.45, 4.57], [6.1, 3.07, 8.95], [5.96, 1.83, 4.09], [0.75, 0.49, 1.6], [10.92, 8.93, 1.9], [3.03, 5.37, 3.1], [5.05, 3.87, 2.31], [1.5, 3.95, 7.41], [9.07, 5.93, 8.59], [6.58, 10.63, 3.64], [1.73, 7.43, 2.2], [7.65, 1.34, 2.1], [4.98, 4.46, 11.0], [2.64, 0.96, 8.36], [9.34, 10.86, 6.8], [9.15, 6.96, 6.24], [8.46, 1.14, 4.58], [8.78, 9.83, 2.7], [7.64, 4.19, 7.23], [0.58, 2.11, 3.75], [9.96, 8.38, 8.58], [8.53, 0.04, 9.18], [6.62, 8.54, 2.0], [3.05, 9.77, 5.83], [3.47, 7.8, 4.24], [10.19, 4.15, 6.75], [8.72, 3.73, 2.69], [7.68, 1.61, 7.27], [1.66, 2.82, 9.92], [2.32, 0.06, 3.71], [3.34, 7.68, 10.0], [10.27, 8.43, 4.4], [5.32, 8.39, 6.17], [0.21, 7.27, 11.15], [0.36, 6.34, 7.29], [7.47, 8.0, 7.8], [5.39, 6.33, 8.73], [9.55, 2.46, 0.44], [9.23, 6.06, 3.78], [4.27, 7.4, 1.82], [11.15, 1.14, 8.13], [4.0, 0.9, 5.61]], "Si": [[4.87, 7.57, 9.6], [0.44, 4.94, 6.56], [9.08, 7.36, 4.7], [1.98, 4.11, 8.94], [2.68, 1.55, 9.86], [7.36, 9.27, 3.24], [0.87, 0.64, 3.18], [5.93, 4.4, 1.07], [4.38, 4.54, 3.62], [4.78, 3.44, 9.79], [2.72, 11.23, 5.28], [9.52, 5.16, 2.46], [5.78, 7.36, 1.27], [6.2, 8.95, 7.46], [6.74, 2.88, 7.49], [1.25, 0.32, 7.77], [3.11, 7.01, 2.88], [8.04, 0.04, 7.64], [0.82, 8.15, 1.07], [10.28, 9.53, 3.24], [0.92, 10.93, 0.21], [9.11, 4.42, 7.96], [8.99, 7.39, 7.8], [8.35, 2.68, 1.47], [3.7, 8.3, 5.77], [4.82, 2.18, 5.13], [7.23, 0.92, 3.62]]}}, "density": {"method": "The volume that VASP's r²SCAN+rVV10 gave after the learned potential's quench.", "known_error": "It was 4% from the measured density (root mean square) in 45 oxide glasses and dense films.", "g_per_cm3": 2.91}, "thermal_conductivity": {"method": "Calculated by the harmonic theory of Allen and Feldman, in r²SCAN+rVV10 without spin, by our plane-wave PAW DFT code. That relaxed the cell's atoms again at its volume, to 0.003 eV/Å, and found its force constants by perturbation theory, at 500 eV and Γ. They were interpolated to 4×4×4 wavevectors, with the long-ranged forces of the Born charges. A mode's diffusivity sums its couplings to the others by the heat flux, and we gave that sum's delta function a Gaussian's standard deviation of 1.4 meV, which is four spacings of the lower half of the modes. The modes have Bose–Einstein statistics, and the structure is frozen at every temperature. Anharmonicity, the long free paths of sound waves, any electrons' heat and a film's interfaces are left out.", "known_error": "It usually reads low, and it failed its check on films. For about 55 bulk oxide glasses at room temperature, it gave a median 0.8 of the measured value, and 0.65 to 1.1 for eight in ten. About a quarter of those were measured as diffusivities, which we multiplied by our own heat capacities. For 19 oxide and nitride films the median was 0.8 too, but that range was 0.5 to 1.6, and it predicted the changes between one laboratory's films no better than assuming none. In–Zn and In–Ga–Zn oxides read 0.45 to 0.75, and no oxide of Hf or Zr could be checked. Other temperatures are nearly unchecked, and the cold values can be much lower still, as Si₃N₄'s was at 100 K.", "at_300_k_w_per_m_k": 0.856, "along_x_y_and_z_at_300_k_w_per_m_k": [0.83, 0.907, 0.83], "by_temperature_w_per_m_k": {"100 K": 0.441, "150 K": 0.605, "200 K": 0.717, "250 K": 0.796, "300 K": 0.856, "400 K": 0.936, "500 K": 0.987, "600 K": 1.02}}, "dielectric_response": {"method": "Perturbation theory in r²SCAN+rVV10 by our DFT code, on a shifted 2×2×2 mesh, with the ions' part from the harmonic modes at Γ. One soft mode can dominate that part in a cell.", "known_error": "These weren't themselves checked against measurements. In 356 oxide cells both constants were a median 2% above those of a method in VASP, whose static constant erred by about 25% against measured oxides. That one was 1.6 to 1.8 times too high for five of nine films with much La or Zr, and only 0.4 to 0.6 of the four highest measured constants, those of Nb₂O₅, SrTa₂O₆, LaLuO₃ and a bismuth borate.", "electronic_dielectric_constant": 2.46, "static_dielectric_constant": 8.8, "mean_born_charges_e": {"K": 1.22, "La": 3.76, "Mg": 2.03, "O": -1.72, "Si": 3.21}}, "run_times": ["r²SCAN+rVV10 relaxation, perturbation theory with a field and Allen–Feldman sums in our DFT code (100 atoms): 490 s on 16 vCPUs (AMD EPYC)."]}